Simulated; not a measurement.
{"series": "Capture at the levels of Al_Ga–v_In in crystalline InGaZnO₄, with Ga and Zn ordered in rows", "what_changes": "the charge", "about": "These values are gathered from the members' own records, and the series may have further members that aren't given here. A pair of members is compared in the methods that have both. The methods disagree on it if two put it in opposite orders, each by more than any stated margin, and it's otherwise too close to tell if one is within that margin. Signs are counted likewise. A percentage is null where the mean size is within the margin. Agreement between methods doesn't show that they're right.", "quantities": [{"quantity": "the level above the valence band, in eV", "methods_and_checks": ["DFT, in supercells of 120 to 224 sites, with the screened hybrid HSE06, r²SCAN with 1/ε∞ of exact exchange (DD-r²SCAN), the middle-range hybrid HISS and plain r²SCAN. Each has its own band edges and its own curves, along the line between the two charges' minima. A small v is a vacancy. HSE06's levels passed their lab check, missing 55 measured ones, mostly in Si, Ge and GaN, by 0.13 eV on average (10% of the gap), while HISS's and r²SCAN's failed it. HSE06's differences within a host missed by 0.14 eV, nearly their own mean size, its only three in oxides were about 0.4 eV too shallow, and no gate oxide or silicon nitride was checked."], "members": [{"member": "(-1/-2)", "note": "It lies on site 2 of In's 2 kinds (6 O at a mean 2.19 Å in the crystal). -1 is never the stable charge. Its own record has further notes.", "HSE06": 1.32, "HISS": 1.9, "r²SCAN": 0.42}, {"member": "(-2/-3)", "note": "It lies on site 2 of In's 2 kinds (6 O at a mean 2.19 Å in the crystal). Its own record has further notes.", "HSE06": 1.5, "DD-r²SCAN": 2.19, "HISS": 2.09, "r²SCAN": 0.72}]}, {"quantity": "the mean of the two charges' relaxation energies, in eV", "methods_and_checks": ["DFT, in supercells of 120 to 224 sites, with the screened hybrid HSE06, r²SCAN with 1/ε∞ of exact exchange (DD-r²SCAN), the middle-range hybrid HISS and plain r²SCAN. Each has its own band edges and its own curves, along the line between the two charges' minima. A small v is a vacancy. These missed their lab check: 20 in HSE06, mostly in GaN, were too large by 0.17 eV on average (53% of their mean), as an offset and not a factor, though changes within a host were good to 28%."], "members": [{"member": "(-1/-2)", "note": "It lies on site 2 of In's 2 kinds (6 O at a mean 2.19 Å in the crystal). -1 is never the stable charge. Its own record has further notes. r²SCAN's rests on an extended curve.", "HSE06": 1.08, "DD-r²SCAN": 1.24, "HISS": 1.33, "r²SCAN": 0.36}, {"member": "(-2/-3)", "note": "It lies on site 2 of In's 2 kinds (6 O at a mean 2.19 Å in the crystal). Its own record has further notes.", "HSE06": 1.06, "DD-r²SCAN": 1.24, "HISS": 1.33, "r²SCAN": 0.37}], "agreement": {"margin": 0.03, "all methods": {"on_each_member's_sign": {"disagree": 0}, "on_each_pair's_order": {"agree": 0, "disagree": 0}}, "DD-r²SCAN against HSE06": {"on_each_member's_sign": {"disagree": 0}, "on_each_pair's_order": {"agree": 0, "disagree": 0}, "mean_difference": 0.17, "mean_absolute_difference_as_percent_of_the_mean_size": 15.9, "mean_absolute_difference_in_changes_between_members_as_percent_of_their_mean_size": null}, "HISS against HSE06": {"on_each_member's_sign": {"disagree": 0}, "on_each_pair's_order": {"agree": 0, "disagree": 0}, "mean_difference": 0.26, "mean_absolute_difference_as_percent_of_the_mean_size": 24.3, "mean_absolute_difference_in_changes_between_members_as_percent_of_their_mean_size": null}, "r²SCAN against HSE06": {"on_each_member's_sign": {"disagree": 0}, "on_each_pair's_order": {"agree": 0, "disagree": 0}, "mean_difference": -0.705, "mean_absolute_difference_as_percent_of_the_mean_size": 65.9, "mean_absolute_difference_in_changes_between_members_as_percent_of_their_mean_size": null}}}, {"quantity": "the classical barrier to capturing an electron, in eV, where the level is in the gap and the curves give one under 2.5", "methods_and_checks": ["DFT, in supercells of 120 to 224 sites, with the screened hybrid HSE06, r²SCAN with 1/ε∞ of exact exchange (DD-r²SCAN), the middle-range hybrid HISS and plain r²SCAN. Each has its own band edges and its own curves, along the line between the two charges' minima. A small v is a vacancy. These missed their lab check: half of 16 in HSE06 were 0.12 to 2.3 eV where the measured activation energy is under 0.09, so a high one doesn't show that the real capture is slow."], "members": [{"member": "(-1/-2)", "note": "It lies on site 2 of In's 2 kinds (6 O at a mean 2.19 Å in the crystal). -1 is never the stable charge. Its own record has further notes. HSE06's, DD-r²SCAN's and r²SCAN's rest on an extended curve.", "HSE06": 0.04}, {"member": "(-2/-3)", "note": "It lies on site 2 of In's 2 kinds (6 O at a mean 2.19 Å in the crystal). Its own record has further notes.", "HSE06": 0.02, "DD-r²SCAN": 0.06, "HISS": 0.06}]}, {"quantity": "the classical barrier to capturing a hole, in eV, where the level is in the gap and the curves give one under 2.5", "methods_and_checks": ["DFT, in supercells of 120 to 224 sites, with the screened hybrid HSE06, r²SCAN with 1/ε∞ of exact exchange (DD-r²SCAN), the middle-range hybrid HISS and plain r²SCAN. Each has its own band edges and its own curves, along the line between the two charges' minima. A small v is a vacancy. These missed their lab check: half of 16 in HSE06 were 0.12 to 2.3 eV where the measured activation energy is under 0.09, so a high one doesn't show that the real capture is slow."], "members": [{"member": "(-1/-2)", "note": "It lies on site 2 of In's 2 kinds (6 O at a mean 2.19 Å in the crystal). -1 is never the stable charge. Its own record has further notes. HSE06's, DD-r²SCAN's, HISS's and r²SCAN's rest on an extended curve.", "HSE06": 0.02, "HISS": 0.09, "r²SCAN": 0.01}, {"member": "(-2/-3)", "note": "It lies on site 2 of In's 2 kinds (6 O at a mean 2.19 Å in the crystal). Its own record has further notes. HSE06's, DD-r²SCAN's, HISS's and r²SCAN's rest on an extended curve.", "HSE06": 0.07}]}]}